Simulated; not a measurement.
{"material": "Pm-3m HoMg(110) on P6/mmm MgB₂(10-11)", "family": "joints between two conductors", "design": {"substrate": "MgB2", "film": "HoMg", "fit": 1}, "method": "One abrupt interface between two stoichiometric slabs in vacuum, at 0 K, with the film strained to the substrate. Indices are on the axes of each space group's standard setting. Each crystal was relaxed beforehand in r²SCAN+rVV10 in VASP. The learned potential PET-MAD ranked its faces and endings, and with D3 chose the arrangement, and but for magnetic metals and some other magnets set the film's thinning and inner displacements and each slab's far face, which DFT holds as they are. r²SCAN+rVV10 in our DFT code (PAW, 480 eV, dipole correction) relaxed up to 6 Å on each side of the interface, and the same atoms of each slab alone, for up to three pairs of endings. The values are those of the pair with the highest work of separation less the cost of its two cuts, which is the potential's less what the bare slabs gain in DFT.", "check_against_measurements": {"summary": "The works were compared with published values for 30 pairs. The 6 pairs of solid elements, whose values rest on estimated surface energies, were 0.27 J/m² off (root mean square), but the 24 of a metal on a carbide, nitride or boride, mostly measured as liquid drops and then raised by 28% (the median by which the solid metals' calculated surface energies exceed their liquids' measured surface tensions), were 1.3 J/m² too high on average, and their differences hardly beat predicting none (1.15 against 1.26 J/m²). The work functions of 41 faces, nearly all of elements, were 0.31 eV off, and 0.11 eV too low on average. Works between other compounds, and the distance, are unchecked. About a fifth of the library was added after this comparison: most of its magnets, ordered alloys and semimetals, every crystal of over 24 atoms, and those with Pr, Nd or a noble gas.", "properties": {"work of separation": {"bar": "missed, with an error in a change of 1.18 J/m², against a bar of 0.45 and 1.44 for predicting no change", "least_change_taken_as_resolved": "1.45 J/m²"}, "contact potential": {"bar": "missed, with an error in a change of 0.41 eV, against a bar of 0.30 and 0.82 for predicting no change", "least_change_taken_as_resolved": "0.45 eV"}}}, "known_limit": "Where our DFT code holds a lanthanide's 4f shell in the core, it uses pslibrary's PAW files with an added f projector. That projector was set by agreement with VASP, so a repeat in VASP isn't wholly independent.", "warnings": ["The 4f electrons of Ho are held in the core, as for a trivalent atom, by pslibrary's PAW files with an added f projector that was set by agreement with VASP.", "Nothing tests how far the two crystals would react in time, or whether this interface could be grown. Other faces, endings or oxygen contents can give very different values."], "substrate": {"formula": "MgB2", "space_group": "P6/mmm", "lattice_lengths_A": [3.068, 3.068, 3.491], "face": "(10-11)", "cells_in_the_ending": 1, "outer_planes_before_relaxing": "B, Mg at 0.4 Å, B at 0.7 Å, B at 2.1 Å", "on_the_relaxed_bare_face": "each element's outermost atom lies at a depth of 0.0 Å for B and 0.2 Å for Mg", "bare_work_function_eV": 3.62}, "film": {"formula": "HoMg", "space_group": "Pm-3m", "lattice_lengths_A": [3.764, 3.764, 3.764], "face": "(110)", "cells_in_the_ending": 1, "outer_planes_before_relaxing": "HoMg, HoMg at 2.7 Å", "on_the_relaxed_bare_face": "each element's outermost atom lies at a depth of 0.0 Å for Mg and 0.2 Å for Ho", "note": "The lattice lengths are the unstrained crystal's, and the bare levels the strained film's.", "bare_work_function_eV": 3.73}, "fit": "4 cells of HoMg(110) on 6 of MgB₂(10-11), with [1-1-2] along [1-210], in 80.7 Å² and 148 atoms; the film is strained by +0.9% and −0.2% in the plane and +0.0% along its normal", "values": {"work_of_separation_J_per_m2": 2.52, "shortest_distance_across_A": 2.36, "contact_potential_eV": 0.12}, "standard_errors": {}, "definitions": {"work_of_separation_J_per_m2": "The energy to part the interface into two relaxed slabs, with the film still strained.", "shortest_distance_across_A": "The shortest distance between an atom of the substrate and one of the film.", "contact_potential_eV": "The film's work function less the substrate's, on the bare faces that join."}, "search": ["the learned potential PET-MAD, with D3's dispersion, relaxed 32 placings, and has a work of separation of 2.64 J/m² for this one", "MgB₂ ends, before relaxing and in one cell of its face, in B, Mg at 0.4 Å, B at 0.7 Å, B at 2.1 Å", "HoMg ends, before relaxing and in one cell of its face, in HoMg, HoMg at 2.7 Å", "the potential has no spin, and was given Y in place of Ho"], "other_endings": [], "bonding": "shortest distance across 2.36 Å (Mg–B, the film's atom first); contacts within 1.17 times their covalent radii and 0.7 Å of both atoms' shortest: Mg–B 7.4 per nm² at 2.36–2.61 Å, Ho–B 14.9 per nm² at 2.46–2.86 Å, Mg–Mg 3.7 per nm² at 2.89–3.19 Å, Ho–Mg 7.4 per nm² at 3.02–3.24 Å", "structure": {"cell_A": [[-9.203, 0.0, 0.0], [-3.068, -8.774, 0.0], [0.0, 0.0, 38.4]], "symbols": "B Mg B B Mg B B Mg B B Mg B B Mg B B Mg B B Mg B B Mg B B Mg B B Mg B B Mg B B Mg B B Mg B B Mg B B Mg B B Mg B B Mg B B Mg B B Mg B B Mg B B Mg B B Mg B B Mg B B Mg B B Mg B B Mg B B Mg B B Mg B B Mg B B Mg B B Mg B B Mg B B Mg B B Mg B B Mg B B Mg B Ho Mg Ho Mg Ho Mg Ho Mg Ho Mg Ho Mg Ho Mg Ho Mg Ho Mg Ho Mg Ho Mg Ho Mg Ho Mg Ho Mg Ho Mg Ho Mg Ho Mg Ho Mg Ho Mg Ho Mg", "substrate_atoms": 108, "positions_from_the_learned_potential_A": [[-7.67, -1.58, 7.26], [-6.14, -3.57, 7.39], [-6.13, -1.13, 7.6], [-6.13, -0.05, 9.18], [-7.67, -2.03, 9.62], [-6.14, -3.97, 9.86], [-6.13, -2.91, 11.29], [-6.14, -0.43, 11.65], [-7.67, -2.36, 11.98], [-7.67, -1.29, 13.39], [-6.15, -3.21, 13.73], [-6.12, -0.75, 14.07], [-7.71, -4.04, 15.46], [-7.7, -1.63, 15.82], [-6.19, -3.5, 16.18], [-6.24, -2.41, 17.68], [-7.71, -4.43, 17.77], [-7.83, -2.12, 18.32], [-4.6, -1.58, 7.26], [-3.07, -3.57, 7.39], [-3.07, -1.13, 7.6], [-3.07, -0.05, 9.18], [-4.6, -2.03, 9.62], [-3.07, -3.97, 9.86], [-3.07, -2.91, 11.29], [-3.07, -0.43, 11.65], [-4.6, -2.36, 11.98], [-4.6, -1.29, 13.39], [-3.08, -3.21, 13.73], [-3.05, -0.75, 14.08], [-4.64, -4.04, 15.49], [-4.63, -1.6, 15.81], [-3.12, -3.51, 16.16], [-3.16, -2.43, 17.64], [-4.69, -4.28, 17.87], [-4.71, -1.88, 18.28], [-9.2, -5.97, 7.26], [-7.67, -7.95, 7.39], [-7.67, -5.52, 7.6], [-7.67, -4.44, 9.18], [-9.2, -6.42, 9.62], [-7.67, -8.36, 9.86], [-7.67, -7.29, 11.29], [-7.67, -4.82, 11.65], [-9.2, -6.75, 11.98], [-9.2, -5.68, 13.39], [-7.65, -7.6, 13.72], [-7.67, -5.14, 14.08], [-9.16, -8.44, 15.45], [-9.17, -6.01, 15.8], [-7.61, -7.91, 16.15], [-7.56, -6.86, 17.65], [-9.17, -8.71, 17.77], [-9.09, -6.38, 18.25], [-1.53, -1.58, 7.26], [-9.21, -3.57, 7.39], [-9.2, -1.13, 7.6], [-9.2, -0.05, 9.18], [-1.54, -2.03, 9.62], [-9.2, -3.97, 9.86], [-9.2, -2.91, 11.29], [-9.2, -0.43, 11.65], [-1.53, -2.36, 11.98], [-1.53, -1.29, 13.39], [-9.22, -3.22, 13.72], [-9.2, -0.76, 14.09], [-1.58, -4.06, 15.45], [-1.54, -1.63, 15.83], [-9.27, -3.55, 16.14], [-9.31, -2.55, 17.63], [-1.65, -4.46, 17.77], [-1.61, -2.1, 18.35], [-6.13, -5.97, 7.26], [-4.61, -7.95, 7.39], [-4.6, -5.52, 7.6], [-4.6, -4.44, 9.18], [-6.14, -6.42, 9.62], [-4.6, -8.36, 9.86], [-4.6, -7.29, 11.29], [-4.6, -4.82, 11.65], [-6.14, -6.75, 11.98], [-6.14, -5.68, 13.39], [-4.59, -7.6, 13.73], [-4.62, -5.13, 14.09], [-6.09, -8.44, 15.48], [-6.1, -6.01, 15.85], [-4.55, -7.91, 16.2], [-4.51, -6.84, 17.7], [-2.96, -0.04, 17.81], [-6.05, -6.42, 18.4], [-3.07, -5.97, 7.26], [-10.74, -7.95, 7.39], [-10.74, -5.52, 7.6], [-10.74, -4.44, 9.18], [-3.07, -6.42, 9.62], [-10.74, -8.36, 9.86], [-10.74, -7.29, 11.29], [-10.74, -4.82, 11.65], [-3.07, -6.75, 11.98], [-3.07, -5.68, 13.39], [-10.73, -7.61, 13.72], [-10.75, -5.14, 14.07], [-3.03, -8.45, 15.49], [-3.07, -6.01, 15.8], [-10.69, -7.92, 16.14], [-10.64, -6.84, 17.56], [-9.11, -0.02, 17.88], [-2.93, -6.4, 18.24], [-10.01, -3.63, 30.97], [-0.81, -0.34, 31.14], [-2.35, -1.43, 28.46], [-8.49, -2.53, 28.36], [-10.02, -3.62, 25.73], [-0.82, -0.33, 25.73], [-2.37, -1.46, 23.13], [-8.44, -2.45, 23.05], [-9.52, -3.46, 20.24], [-1.0, -0.51, 20.53], [-6.95, -1.44, 30.97], [-10.01, -6.92, 31.14], [-11.56, -8.01, 28.46], [-5.42, -0.33, 28.36], [-6.95, -1.42, 25.73], [-10.02, -6.91, 25.73], [-11.56, -8.0, 23.03], [-5.41, -0.3, 23.13], [-6.5, -1.65, 20.3], [-10.45, -6.84, 20.07], [-6.95, -8.02, 30.97], [-6.94, -4.73, 31.14], [-8.49, -5.82, 28.46], [-5.42, -6.91, 28.36], [-6.95, -8.01, 25.73], [-6.95, -4.71, 25.73], [-8.53, -5.76, 23.08], [-5.53, -6.97, 23.04], [-7.43, -7.74, 20.26], [-6.75, -4.79, 20.47], [-3.88, -5.83, 30.97], [-3.88, -2.54, 31.14], [-5.42, -3.62, 28.46], [-2.35, -4.72, 28.36], [-3.89, -5.81, 25.73], [-3.89, -2.52, 25.73], [-5.38, -3.64, 23.09], [-2.34, -4.71, 22.78], [-4.21, -6.13, 20.28], [-3.4, -2.53, 20.14]], "relaxed_positions_A": [[-7.67, -1.58, 7.26], [-6.14, -3.57, 7.39], [-6.13, -1.13, 7.6], [-6.13, -0.05, 9.18], [-7.67, -2.03, 9.62], [-6.14, -3.97, 9.86], [-6.13, -2.91, 11.29], [-6.14, -0.43, 11.65], [-7.67, -2.36, 11.98], [-7.67, -1.29, 13.39], [-6.14, -3.22, 13.75], [-6.13, -0.77, 14.07], [-7.7, -4.06, 15.52], [-7.69, -1.64, 15.85], [-6.17, -3.55, 16.22], [-6.21, -2.45, 17.75], [-7.7, -4.49, 17.87], [-7.78, -2.19, 18.38], [-4.6, -1.58, 7.26], [-3.07, -3.57, 7.39], [-3.07, -1.13, 7.6], [-3.07, -0.05, 9.18], [-4.6, -2.03, 9.62], [-3.07, -3.97, 9.86], [-3.07, -2.91, 11.29], [-3.07, -0.43, 11.65], [-4.6, -2.36, 11.98], [-4.6, -1.29, 13.39], [-3.07, -3.22, 13.75], [-3.06, -0.77, 14.09], [-4.63, -4.06, 15.53], [-4.61, -1.62, 15.82], [-3.11, -3.56, 16.22], [-3.14, -2.45, 17.69], [-4.67, -4.31, 17.92], [-4.68, -1.91, 18.3], [-9.2, -5.97, 7.26], [-7.67, -7.95, 7.39], [-7.67, -5.52, 7.6], [-7.67, -4.44, 9.18], [-9.2, -6.42, 9.62], [-7.67, -8.36, 9.86], [-7.67, -7.29, 11.29], [-7.67, -4.82, 11.65], [-9.2, -6.75, 11.98], [-9.2, -5.68, 13.39], [-7.66, -7.61, 13.74], [-7.67, -5.16, 14.09], [-9.17, -8.46, 15.51], [-9.19, -6.02, 15.82], [-7.63, -7.95, 16.18], [-7.58, -6.89, 17.7], [-9.15, -8.75, 17.83], [-9.11, -6.45, 18.28], [-1.53, -1.58, 7.26], [-9.21, -3.57, 7.39], [-9.2, -1.13, 7.6], [-9.2, -0.05, 9.18], [-1.54, -2.03, 9.62], [-9.2, -3.97, 9.86], [-9.2, -2.91, 11.29], [-9.2, -0.43, 11.65], [-1.53, -2.36, 11.98], [-1.53, -1.29, 13.39], [-9.21, -3.22, 13.74], [-9.2, -0.76, 14.1], [-1.56, -4.07, 15.52], [-1.53, -1.63, 15.86], [-9.25, -3.58, 16.18], [-9.28, -2.58, 17.7], [-1.65, -4.47, 17.9], [-1.61, -2.09, 18.36], [-6.13, -5.97, 7.26], [-4.61, -7.95, 7.39], [-4.6, -5.52, 7.6], [-4.6, -4.44, 9.18], [-6.14, -6.42, 9.62], [-4.6, -8.36, 9.86], [-4.6, -7.29, 11.29], [-4.6, -4.82, 11.65], [-6.14, -6.75, 11.98], [-6.14, -5.68, 13.39], [-4.59, -7.61, 13.75], [-4.61, -5.15, 14.09], [-6.1, -8.44, 15.52], [-6.12, -6.01, 15.86], [-4.56, -7.95, 16.23], [-4.53, -6.87, 17.78], [-2.99, -0.07, 17.89], [-6.07, -6.45, 18.43], [-3.07, -5.97, 7.26], [-10.74, -7.95, 7.39], [-10.74, -5.52, 7.6], [-10.74, -4.44, 9.18], [-3.07, -6.42, 9.62], [-10.74, -8.36, 9.86], [-10.74, -7.29, 11.29], [-10.74, -4.82, 11.65], [-3.07, -6.75, 11.98], [-3.07, -5.68, 13.39], [-10.73, -7.61, 13.74], [-10.74, -5.16, 14.08], [-3.05, -8.47, 15.55], [-3.07, -6.01, 15.83], [-10.7, -7.98, 16.21], [-10.66, -6.87, 17.66], [-9.11, -0.08, 18.02], [-2.96, -6.43, 18.28], [-10.03, -3.64, 30.94], [-0.83, -0.35, 31.11], [-2.37, -1.44, 28.43], [-8.5, -2.53, 28.33], [-10.04, -3.63, 25.7], [-0.84, -0.34, 25.7], [-2.38, -1.45, 23.19], [-8.44, -2.49, 23.12], [-9.44, -3.15, 20.26], [-1.29, -0.35, 20.57], [-6.96, -1.45, 30.94], [-10.03, -6.93, 31.11], [-11.57, -8.02, 28.43], [-5.44, -0.34, 28.33], [-6.97, -1.43, 25.7], [-10.04, -6.92, 25.7], [-11.6, -8.06, 22.99], [-5.42, -0.28, 23.16], [-6.42, -1.61, 20.35], [-10.5, -6.75, 20.16], [-6.96, -8.03, 30.94], [-6.96, -4.74, 31.11], [-8.51, -5.83, 28.43], [-5.44, -6.92, 28.33], [-6.97, -8.01, 25.7], [-6.97, -4.72, 25.7], [-8.56, -5.78, 23.11], [-5.56, -6.97, 23.05], [-7.48, -7.64, 20.31], [-6.8, -4.69, 20.61], [-3.9, -5.84, 30.94], [-3.89, -2.55, 31.11], [-5.44, -3.63, 28.43], [-2.37, -4.73, 28.33], [-3.9, -5.82, 25.7], [-3.9, -2.53, 25.7], [-5.4, -3.62, 23.14], [-2.35, -4.72, 22.84], [-4.29, -6.08, 20.33], [-3.4, -2.59, 20.2]], "largest_force_eV_per_A": 0.063}, "run_times": ["structure search with the learned potential PET-MAD and D3 (148 atoms): 231 s on 16 vCPUs (AMD EPYC).", "r²SCAN+rVV10 relaxation of a slab in our DFT code, 3 runs (40 to 148 atoms): 27 to 336 s each on 16 vCPUs (AMD EPYC).", "r²SCAN+rVV10 single point of a slab in our DFT code, 3 runs (40 to 148 atoms): 17 to 248 s each on 16 vCPUs (AMD EPYC)."]}